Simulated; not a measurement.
{"formula": "Ga4Sb3As", "space_group": "P-43m", "property": "point defect", "of": {"defect": "interstitial H"}, "method": {"name": "DD-RSH-CAM supercell at one k-point, with the atoms held where r²SCAN+rVV10 left them after a search in PBEsol, and corrected for its size", "program": "VASP 6.6.1, with our DFT code for the band gap and the permittivities, and pydefect 0.10.1 for the correction", "known_error": "Hydrogen's levels were 0.13 eV from measured ones on average in eight semiconductors."}, "notes": ["Those differ slightly, which adds to the error of any difference between the runs, and can by itself fail a check.", "A shallow level's depth isn't the hybrid's own, since the model takes its mass and permittivity from the study in r²SCAN.", "The remaining notes are on the crystal's structure and ground state.", "With spin–orbit coupling a gap in r²SCAN+rVV10 is usually too narrow, so it needn't be nearer the real one than the gap without."], "caution": "Some of these results are doubtful; see the notes after them.", "structure": {"cell": {"a": 5.993}, "sites": [["Ga", "4e", 0.241, 0.241, 0.241], ["Sb", "3c", 0, 0.5, 0.5], ["As", "1a", 0, 0, 0]], "relaxed_in": "r²SCAN+rVV10", "starting_structure": "an ordered model of a disordered alloy, made by putting other elements into a structure from the Materials Project or the Crystallography Open Database and relaxing it with the learned potential PET-OMat"}, "values": {"host_band_gap_eV": 0.47, "stable_charges": [1, 0], "transition_levels": [{"charges": "+1/0", "above_valence_band_eV": 0.47, "below_conduction_band_eV": 0.0, "kind": "shallow donor"}]}, "ground_state": {"method": "r²SCAN+rVV10", "program": "our DFT code", "energy_above_hull_meV_per_atom": 24, "magnetic_order": "none"}, "notes_on_the_results": {"notes": ["Charges from +1 to −1 were calculated, in a supercell of 48 atoms whose images lie 10.4 Å apart. There, at one mean-value k-point, away from Γ, VASP relaxed twelve defect structures with PBEsol, and then, with r²SCAN+rVV10, the best at each charge that the defect held. A relaxation stops, often at its first step in the second functional, once it is predicted to gain under 4 meV more in the first or 8 meV in the second, and that gain is counted. One that runs out of steps may have up to 50 meV left. The size correction (after Kumagai and Oba) uses a static permittivity of 14.5, from our DFT code's perturbation theory with r²SCAN. That functional gives this crystal a direct gap of only 0.37 eV, so the permittivity is a rough one, from a coarse k-mesh that avoids the points of high symmetry.", "VASP then ran DD-RSH-CAM on three of the defect's structures and on the perfect cell, with the atoms held. Those are the states that were stable in r²SCAN or might become so, and the hybrid hasn't tested any other charge. The valence-band top is the perfect cell's highest level, moved by r²SCAN's step from its k-point to the true top, and the gap of 0.5 eV is DD-RSH-CAM's by our DFT code. Spin–orbit coupling is left out, and may narrow that gap by up to a few tenths of an eV. DD-RSH-CAM's share of exact exchange falls from 100% at short range to 7% at long range, which is the inverse of the crystal's electronic permittivity, and is half way between at 0.4 Å.", "As the Fermi level rises through the gap, the defect's charge goes from +1 to 0. (+1/0) is shallow: no deeper state of its electron was found, and a hydrogen-like model with a calculated band mass of 0.15 free-electron masses binds it by under 0.01 eV. No negative state was found to be stable in the gap (though the crossing (+1/−1) lies only 0.21 eV inside the conduction band).", "Counting from the valence-band top, the study from r²SCAN+rVV10's energies, in HSE06's gap of 0.5 eV, has (+1/−1) at 0.45 eV. That puts (+1/−1) 0.01 eV below HSE06's conduction-band bottom.", "At a charge of +1, it has 1 As at 1.53 Å.", "Only its likeliest places were calculated, so a lower one may have been missed. With so narrow a gap in r²SCAN the bands are far from parabolic, so the band mass is rough, and so is a shallow level's depth. Only the nearest neighbours are listed, so longer bonds may be left out.", "The remaining notes are on the crystal's structure and ground state.", "In r²SCAN+rVV10, a gap as narrow as this crystal's is often half the real one, or less."]}, "run_times": {"this_property": ["Our DFT code, r²SCAN DFPT permittivity and Born charges with their ground state (8 atoms, 256 k-points, 256-point k-mesh for the density and further k-points of its own for the field's response): 31 s on 16 vCPUs (AMD EPYC).", "Our DFT code, RPA@r²SCAN dielectric matrix at one q-point with its ground state (8 atoms, 4 k-points, 898 empty bands, 150 eV screening cutoff): 12 s on 16 vCPUs (AMD EPYC).", "Our DFT code, DD-RSH-CAM single point (8 atoms, 5×5×5 k-mesh): 49 s on 16 vCPUs (AMD EPYC).", "Our DFT code, DD-RSH-CAM's screened stand-in single point with band energies, 2 runs (8 atoms, 5×5×5 k-mesh): 56 s (bands at 2 k-points) and 84 s (bands at 3 k-points) on 16 vCPUs (AMD EPYC).", "Our DFT code, r²SCAN single point, 2 runs (8 atoms): 6 s (54 k-points) and 9 s (256 k-points) on 4 vCPUs (AMD EPYC).", "Our DFT code, r²SCAN single point with band energies, 4 runs (8 atoms): from 7 s (108 k-points, bands at 3 k-points) to 15 s (108 k-points, bands at 51 k-points) on 4 vCPUs (AMD EPYC), summing to 39 s.", "Our DFT code, HSE06 single point with band energies, 2 runs (8 atoms, 5×5×5 k-mesh): 58 s (bands at 3 k-points) and 59 s (bands at 1 k-point) on 16 vCPUs (AMD EPYC).", "Our DFT code, r²SCAN DFPT permittivity and Born charges with their ground state (8 atoms, 54 k-points): 1.9 min on 4 vCPUs (AMD EPYC).", "Our DFT code, r²SCAN DFPT Γ-point phonons with their ground state (8 atoms, 54 k-points): 10 min on 4 vCPUs (AMD EPYC).", "pydefect, finite-size charge corrections, 14 runs: 2 to 3 s each on 4 vCPUs, summing to 30 s.", "Its runs, timed or not, include those on the perfect crystal, and the semilocal search for the defect's structures."]}}